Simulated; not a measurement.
{"title": "First ligand exchange, on hydroxylated rutile SnO₂(110), with 4.7 terminal OH and 4.7 bridging OH per nm²: In(acac)₃ binds at O–H and loses acac as Hacac", "sort": "first ligand exchange", "process": "Steps of this sort occur in a precursor's half-cycle of atomic layer deposition. These molecules and this surface are one of many combinations that were calculated for comparison, and need not be a working process.", "equation": "O–H* + In(acac)₃ → O–In(acac)₂* + Hacac", "notation": "A star marks what is bound to the surface. acac is acetylacetonato.", "surface": "hydroxylated rutile SnO₂(110), with 4.7 terminal OH and 4.7 bridging OH per nm²", "molecules": ["In(acac)₃, tris(acetylacetonato)indium", "Hacac, acetylacetone (enol)"], "series": [{"series": "on several surfaces: In(acac)₃ binds at X–H and loses acac as Hacac", "what_changes": "the surface", "here": "hydroxylated rutile SnO₂(110), with 4.7 terminal OH and 4.7 bridging OH per nm²"}, {"series": "on hydroxylated rutile SnO₂(110), with 4.7 terminal OH and 4.7 bridging OH per nm²: InL₃ binds at O–H and loses L as HL", "what_changes": "the ligand L", "here": "acac"}], "method": {"slab": "The slab was cut from the bulk crystal, with 4 trilayers, of which the lowest 2 are held. Water was split on it, at places that were sought with the learned potential PET-MAD and ranked in r²SCAN+rVV10. Its back has the same ending, which is held too. The cell has r²SCAN+rVV10's own lattice constants. Binding on this face changes with the number of layers. On the bare slab, split water is bound about 0.1 eV (6%) more weakly than with five or six. For this record DFT relaxed all but the 90 held atoms of the slab's 180 (Sn₄₈H₂₄O₁₀₈), in a periodic cell of 11.71 by 11.71 Å at 70° (1.29 nm²) that is 35 Å high.", "dft": "Plane-wave PAW DFT in our DFT code, with a cutoff of 540 eV (around which the plane waves fade out), the Γ point alone, Gaussian smearing of 0.01 eV and a dipole correction. Each gas is one molecule in a box, at the same cutoff. Structures were converged on r²SCAN+rVV10's own forces, to 0.03 eV/Å unless a doubt says otherwise, by our optimiser, in which a learned potential only chooses the next point. Each energy is then a single point with a search for lower electronic states, magnetic ones included. The values in HSE06-D3(BJ), rev-vdW-DF2, RPBE and ωB97M-V are such single points on r²SCAN+rVV10's structures, and not those methods' own minima or saddles. RPBE has no dispersion term, so can put a state that dispersion binds, as it does a large adsorbed molecule, far too high.", "search": "Paths were searched with the potential PET-MAD (PET-MAD-S 1.6, learned from r²SCAN without spin), with D3(BJ) added. From 28 choices of reacting atoms it relaxed 276 poses with the bonds half made, tried to climb from 34 of them to saddles, and drove the bonds from 20 other starts, and found 7 paths, repeats included. The choices were of these sorts: at an OH bonded to one Sn, with that group's own hydrogen; at an OH bonded to two Sn, with that group's own hydrogen; at an OH bonded to two Sn, with the proton of a neighbour, an OH bonded to one Sn; at an OH bonded to one Sn, with the proton of a neighbour, an OH bonded to one Sn; at an OH bonded to one Sn, with the proton of a neighbour, an OH bonded to two Sn; at an OH bonded to two Sn, with the proton of a neighbour, an OH bonded to two Sn; at an OH bonded to two Sn, with that group's own hydrogen, from a start that also touches an OH bonded to one Sn; at an OH bonded to one Sn, with that group's own hydrogen, from a start that also touches an OH bonded to two Sn; and 3 more. A second learned potential made 192 further searches for saddles and relaxed 200 poses of the adsorbed gas. The path that is given began as the second potential's proposal. 4 of the lowest paths were then tried in DFT. Each saddle has a negative curvature in DFT, and was followed down on both sides. A lower path, or another reaction altogether, may exist. Any barrier between the gas and the path's start wasn't searched for in DFT.", "zero_point_terms": "They are harmonic, from the vibrations of 16 atoms at and around the reacting bonds, with all the others held. Each is for r²SCAN+rVV10's own states, and needn't suit a method whose value is between others. None is given for a value whose free molecule isn't wholly among those atoms.", "warnings": "The optimiser's points go through the program's interface for dynamics, which can warn of a trajectory's energy whenever the search jumps to an unrelated structure. A real change of electronic state at a given structure shows against its single point, and is then listed as a doubt."}, "known_errors": ["This sort of step missed our check against measurements. Against 4 measured apparent activation energies, of silanes with silica's OH and of water with Al–CH₃, with zero-point terms added, r²SCAN+rVV10 was off by 0.27 eV on average (31% of their mean size), and too low in 2. On the same structures the error was 0.26 eV (30%) in HSE06-D3(BJ), 0.28 eV (33%) in rev-vdW-DF2, 0.48 eV (56%) in RPBE. Of 5 differences over 0.3 eV between those cases, r²SCAN+rVV10 had the right sign in 3, and was off by 0.45 eV (55%) on average. One reference was measured in supercritical CO₂, and one is our slope through two measured rates. No barrier of a metal precursor, or on a nitride, was checked. As a rough test of energies, one molecule's ligand exchanges in r²SCAN+rVV10 released this share of a whole cycle's measured heat, which includes the film's condensation: 72% for Al₂O₃.", "In 97 random steps of this kind, searched with one potential, a second search with twice the tries found a path more than 0.1 eV lower, or one with no barrier, in 16, where barriers averaged 0.9 eV. Three slower ones hadn't ended, and neither search can find a mechanism that wasn't among its routes.", "On our structures, mostly of non-metals, VASP's single points repeated 133 of r²SCAN+rVV10's barriers to 0.008 eV on average (1% of their mean size), and 159 reaction energies to 0.012 eV (1%). A finer k-mesh moved such values by under 0.01 eV on average (under 1%), and by 0.17 eV at most.", "Energies are electronic ones, extrapolated to no smearing, with no zero-point, thermal or entropy terms and no spin–orbit coupling. They hold for this slab and coverage, and the slab's size wasn't varied for this case."], "doubts": ["Some of these results are doubtful; see the notes after them."], "reacting_bonds": {"site_and_mechanism": "at an OH bonded to one Sn, with the proton of a neighbour, an OH bonded to two Sn", "bonds_to_form": ["H167–O198", "In181–O174"], "bonds_to_break": ["O161–H167"], "pairs_that_the_search_drew_together": ["H175–O161"], "bonds_free_to_break_or_stay": ["In181–O198", "In181–O202", "O174–H175"]}, "outcome": "Two saddles were found on the path. The path's largest rise is from the path's start to the products apart.", "values": [{"quantity": "barrier", "definition": "The energy of saddle 1 less that of the path's start. It's the path's largest rise from a minimum to a later saddle.", "eV": {"r²SCAN+rVV10": 0.21, "HSE06-D3(BJ)": 0.21, "rev-vdW-DF2": 0.22, "RPBE": 0.23}, "agreement": "The slab's 3 methods with dispersion span 0.01 eV, or 5% of r²SCAN+rVV10's value.", "zero_point_term_to_add_eV": {"r²SCAN+rVV10": -0.02}}, {"quantity": "saddle's energy from the gas", "definition": "The energy of saddle 1 less that of the reactants apart. It's negative where the saddle lies below the gas's level.", "eV": {"r²SCAN+rVV10": -1.31, "HSE06-D3(BJ)": -1.37, "rev-vdW-DF2": -0.93, "RPBE": 1.48}, "agreement": "The slab's 3 methods with dispersion agree on the sign, and span 0.44 eV, or 34% of r²SCAN+rVV10's value. RPBE, without dispersion, has the opposite sign to r²SCAN+rVV10."}, {"quantity": "reverse barrier, out of an earlier well", "definition": "The energy of saddle 1 less that of intermediate 1. It's the largest such rise on the way back from the path's end. Intermediate 1 comes before the step's own change is complete, and from the path's end back to it the largest rise is only 0.01 eV in r²SCAN+rVV10.", "eV": {"r²SCAN+rVV10": 0.14, "HSE06-D3(BJ)": 0.2, "rev-vdW-DF2": 0.17, "RPBE": 0.29}, "agreement": "The slab's 3 methods with dispersion span 0.06 eV, or 43% of r²SCAN+rVV10's value.", "zero_point_term_to_add_eV": {"r²SCAN+rVV10": -0.02}}, {"quantity": "largest rise", "definition": "Each method's own largest rise from one state to a later one, between the reactants and the products, among the states that it calculated. In r²SCAN+rVV10 it's from the path's start to the products apart.", "eV": {"r²SCAN+rVV10": 0.91, "HSE06-D3(BJ)": 0.81, "rev-vdW-DF2": 0.71, "RPBE": 1.48}, "agreement": "The slab's 3 methods with dispersion span 0.20 eV, or 22% of r²SCAN+rVV10's value."}, {"quantity": "adsorption energy", "definition": "The energy of the path's start less that of the reactants apart. It's negative where the gas binds, before it reacts. Only places near the reacting sites were searched.", "eV": {"r²SCAN+rVV10": -1.52, "HSE06-D3(BJ)": -1.57, "rev-vdW-DF2": -1.15, "RPBE": 1.25}, "agreement": "The slab's 3 methods with dispersion agree on the sign, and span 0.42 eV, or 28% of r²SCAN+rVV10's value. RPBE, without dispersion, has the opposite sign to r²SCAN+rVV10."}, {"quantity": "reaction energy", "definition": "The energy of the products apart less that of the reactants apart. It's negative where the step releases energy. The surface after was relaxed from this path's end, and may not be in its lowest form.", "eV": {"r²SCAN+rVV10": -0.61, "HSE06-D3(BJ)": -0.76, "rev-vdW-DF2": -0.44, "RPBE": 0.91}, "agreement": "The slab's 3 methods with dispersion agree on the sign, and span 0.32 eV, or 52% of r²SCAN+rVV10's value. RPBE, without dispersion, has the opposite sign to r²SCAN+rVV10."}, {"quantity": "reaction energy to the lowest product found", "definition": "The same equation's energy, to the lowest product of a separate search over sites and conformers, which a learned potential proposed and DFT relaxed. No path to that product was calculated. This case's series take this value. Its route or site, before it relaxed: at an OH bonded to two Sn, with that group's own hydrogen. In it O161 is bonded to Sn147, Sn150 and In181; In181 is bonded to O212, O161, O216, O188, O184 and O174.", "eV": {"r²SCAN+rVV10": -0.88, "HSE06-D3(BJ)": -1.04, "rev-vdW-DF2": -0.61, "RPBE": 0.66}, "agreement": "The slab's 3 methods with dispersion agree on the sign, and span 0.43 eV, or 49% of r²SCAN+rVV10's value. RPBE, without dispersion, has the opposite sign to r²SCAN+rVV10."}, {"quantity": "reaction energy before anything leaves", "definition": "The energy of the path's end less that of the reactants apart.", "eV": {"r²SCAN+rVV10": -1.4, "HSE06-D3(BJ)": -1.47, "rev-vdW-DF2": -1.1, "RPBE": 1.31}, "agreement": "The slab's 3 methods with dispersion agree on the sign, and span 0.37 eV, or 26% of r²SCAN+rVV10's value. RPBE, without dispersion, has the opposite sign to r²SCAN+rVV10."}, {"quantity": "desorption energy of what leaves", "definition": "The energy of the products apart less that of the path's end. It includes the surface's relaxation afterwards, and no barrier to it was searched for.", "eV": {"r²SCAN+rVV10": 0.79, "HSE06-D3(BJ)": 0.71, "rev-vdW-DF2": 0.65, "RPBE": -0.4}, "agreement": "The slab's 3 methods with dispersion agree on the sign, and span 0.14 eV, or 18% of r²SCAN+rVV10's value. RPBE, without dispersion, has the opposite sign to r²SCAN+rVV10."}], "rate_constants": {"about": "log₁₀ of rates in s⁻¹ over one saddle at one site, by harmonic transition-state theory. Each takes its method's energies, and r²SCAN+rVV10's quantum vibrations of the atoms that the zero-point terms cover, with those under 50 cm⁻¹ raised to that. The spread is that of the methods with dispersion. It isn't the whole error, since tunnelling, other paths, anharmonic motion and the other atoms' entropy are left out. None is given where a barrier is too low for the theory, or from a molecule that the method binds by under 3kT. They haven't been checked against measurements, and aren't rates of growth or etching.", "tables": [{"of": "From the path's start over saddle 1. The molecule can desorb instead, so this doesn't rank gases by how readily they react. The products lie above this saddle, so the whole step can be far slower.", "rates": [{"celsius": 100, "log10_per_second": {"r²SCAN+rVV10": 10.1, "HSE06-D3(BJ)": 10.1, "rev-vdW-DF2": 10.1, "RPBE": null}, "spread_in_decades": 0.0}, {"celsius": 200, "log10_per_second": {"r²SCAN+rVV10": 10.7, "HSE06-D3(BJ)": 10.7, "rev-vdW-DF2": 10.7, "RPBE": null}, "spread_in_decades": 0.0}, {"celsius": 300, "log10_per_second": {"r²SCAN+rVV10": 11.1, "HSE06-D3(BJ)": 11.1, "rev-vdW-DF2": 11.1, "RPBE": null}, "spread_in_decades": 0.0}, {"celsius": 400, "log10_per_second": {"r²SCAN+rVV10": 11.4, "HSE06-D3(BJ)": 11.4, "rev-vdW-DF2": 11.3, "RPBE": null}, "spread_in_decades": 0.1}]}, {"of": "Backwards from intermediate 1 over saddle 1.", "rates": [{"celsius": 100, "log10_per_second": {"r²SCAN+rVV10": 11.0, "HSE06-D3(BJ)": 10.3, "rev-vdW-DF2": 10.7, "RPBE": null}, "spread_in_decades": 0.7}, {"celsius": 200, "log10_per_second": {"r²SCAN+rVV10": 11.5, "HSE06-D3(BJ)": 10.9, "rev-vdW-DF2": 11.2, "RPBE": null}, "spread_in_decades": 0.6}, {"celsius": 300, "log10_per_second": {"r²SCAN+rVV10": 11.8, "HSE06-D3(BJ)": 11.3, "rev-vdW-DF2": 11.5, "RPBE": null}, "spread_in_decades": 0.5}, {"celsius": 400, "log10_per_second": {"r²SCAN+rVV10": 12.0, "HSE06-D3(BJ)": 11.6, "rev-vdW-DF2": 11.8, "RPBE": null}, "spread_in_decades": 0.4}]}]}, "states": {"about": "All of these are r²SCAN+rVV10's, unless a key names another method. An atom's number is its place in the cell, and a bonded neighbour is any atom within about 1.3 times the sum of the covalent radii, which at a saddle can be a mere contact. Energies count from the surface before the step, with any arriving gas far away. An imaginary wavenumber is from DFT's curvature along a direction that the optimiser's model gave, so its size is a lower limit. Stiff vibrations are the harmonic ones above 1300 cm⁻¹, of the atoms around the reacting bonds alone. A slab's gap and edges are those of the whole thin slab at its k-points, surface states and underside included, so they aren't the material's own. Where a molecule has no bound empty level, its LUMO is a state of its box. The dipole is the whole cell's, and is positive where its positive end is on top.", "in_order": [{"state": "the surface before the step", "is": "a minimum", "lengths_Å": {"O161–H167": 1.0, "H175–O161": 3.18, "O174–H175": 0.97}, "stiff_vibrations_per_cm": [3002, 3734], "bonded_neighbours_Å": {"O161": "H167 1.00, Sn150 2.10, Sn147 2.11", "H167": "O161 1.00", "O174": "H175 0.97, Sn144 2.02", "H175": "O174 0.97"}, "bader_charges_e": {"O161": -1.27, "H167": 0.64, "O174": -1.24, "H175": 0.59}, "gap_eV": {"r²SCAN+rVV10": 2.29, "HSE06-D3(BJ)": 3.39}, "band_edges_from_the_vacuum_eV": {"r²SCAN+rVV10": {"highest_filled": -7.49, "lowest_empty": -5.2}, "HSE06-D3(BJ)": {"highest_filled": -8.39, "lowest_empty": -5.0}}, "dipole_e_Å": -0.01}, {"state": "the arriving gas", "is": "a molecule of InC₁₅H₂₁O₆", "lengths_Å": {"In181–O198": 2.14, "In181–O202": 2.14}, "stiff_vibrations_per_cm": [1427, 1572], "bonded_neighbours_Å": {"In181": "O202 2.14, O212 2.14, O216 2.14, O198 2.14, O188 2.14, O184 2.14", "O198": "C197 1.27, In181 2.14", "O202": "C200 1.27, In181 2.14"}, "bader_charges_e": {"In181": 2.09, "O198": -1.23, "O202": -1.23}, "homo_lumo_gap_eV": {"r²SCAN+rVV10": 3.78, "HSE06-D3(BJ)": 4.6}}, {"state": "the path's start", "is": "a minimum", "energy_eV": -1.52, "lengths_Å": {"H167–O198": 1.45, "In181–O174": 2.17, "O161–H167": 1.04, "H175–O161": 4.51, "In181–O198": 2.3, "In181–O202": 2.21, "O174–H175": 0.97}, "stiff_vibrations_per_cm": [1386, 1545, 2424, 3652], "bonded_neighbours_Å": {"O161": "H167 1.04, Sn150 2.05, Sn147 2.06", "H167": "O161 1.04", "O174": "H175 0.97, Sn144 2.05, In181 2.17", "H175": "O174 0.97", "In181": "O188 2.12, O174 2.17, O184 2.20, O202 2.21, O212 2.22, O216 2.25, O198 2.30", "O198": "C197 1.29, In181 2.30", "O202": "C200 1.27, In181 2.21"}, "bader_charges_e": {"O161": -1.31, "H167": 0.67, "O174": -1.25, "H175": 0.6, "In181": 2.1, "O198": -1.24, "O202": -1.23, "sum over the atoms from the gas": 0.02}, "gap_eV": {"r²SCAN+rVV10": 1.04, "HSE06-D3(BJ)": 1.69}, "dipole_e_Å": 0.5}, {"state": "saddle 1", "is": "a saddle", "energy_eV": -1.31, "lengths_Å": {"H167–O198": 1.46, "In181–O174": 2.16, "O161–H167": 1.04, "H175–O161": 3.68, "In181–O198": 2.36, "In181–O202": 2.24, "O174–H175": 0.97}, "angles_deg": {"O161–H167–O198": 167, "In181–O198–H167": 114, "O198–In181–O174": 78, "O202–In181–O174": 86, "H175–O174–In181": 96}, "imaginary_wavenumber_per_cm": 347, "stiff_vibrations_per_cm": [1393, 1541, 2415, 3736], "bonded_neighbours_Å": {"O161": "H167 1.04, Sn150 2.06, Sn147 2.06", "H167": "O161 1.04", "O174": "H175 0.97, Sn144 2.05, In181 2.16", "H175": "O174 0.97", "In181": "O188 2.12, O174 2.16, O212 2.19, O184 2.20, O216 2.23, O202 2.24, O198 2.36", "O198": "C197 1.28, In181 2.36", "O202": "C200 1.27, In181 2.24"}, "bader_charges_e": {"O161": -1.31, "H167": 0.67, "O174": -1.23, "H175": 0.57, "In181": 2.1, "O198": -1.24, "O202": -1.24}, "gap_eV": {"r²SCAN+rVV10": 0.93, "HSE06-D3(BJ)": 1.58}, "dipole_e_Å": 0.47}, {"state": "intermediate 1", "is": "a minimum", "energy_eV": -1.45, "lengths_Å": {"H167–O198": 1.42, "In181–O174": 2.14, "O161–H167": 1.04, "H175–O161": 2.69, "In181–O198": 3.21, "In181–O202": 2.14, "O174–H175": 0.98}, "stiff_vibrations_per_cm": [1400, 1555, 2325, 3509], "bonded_neighbours_Å": {"O161": "H167 1.04, Sn150 2.05, Sn147 2.05", "H167": "O161 1.04", "O174": "H175 0.98, Sn144 2.05, In181 2.14", "H175": "O174 0.98", "In181": "O212 2.12, O202 2.14, O174 2.14, O188 2.15, O216 2.16, O184 2.16", "O198": "C197 1.27", "O202": "C200 1.28, In181 2.14"}, "bader_charges_e": {"O161": -1.32, "H167": 0.67, "O174": -1.28, "H175": 0.62, "In181": 2.09, "O198": -1.24, "O202": -1.26}, "gap_eV": {"r²SCAN+rVV10": 1.32, "HSE06-D3(BJ)": 1.98}, "dipole_e_Å": 0.66}, {"state": "saddle 2", "is": "a saddle", "energy_eV": -1.39, "lengths_Å": {"H167–O198": 1.12, "In181–O174": 2.13, "O161–H167": 1.29, "H175–O161": 2.2, "In181–O198": 3.13, "In181–O202": 2.15, "O174–H175": 0.97}, "angles_deg": {"O161–H167–O198": 158, "In181–O198–H167": 117, "O198–In181–O174": 62, "O202–In181–O174": 90, "H175–O174–In181": 102}, "imaginary_wavenumber_per_cm": 85, "stiff_vibrations_per_cm": [1341, 1446, 1555, 1658, 3681], "bonded_neighbours_Å": {"O161": "Sn150 2.03, Sn147 2.03", "H167": "O198 1.12", "O174": "H175 0.97, Sn144 2.07, In181 2.13", "H175": "O174 0.97", "In181": "O212 2.12, O174 2.13, O188 2.14, O202 2.15, O184 2.15, O216 2.17", "O198": "H167 1.12, C197 1.29", "O202": "C200 1.27, In181 2.15"}, "bader_charges_e": {"O161": -1.3, "H167": 0.66, "O174": -1.26, "H175": 0.61, "In181": 2.1, "O198": -1.24, "O202": -1.26}, "gap_eV": {"r²SCAN+rVV10": 1.41, "HSE06-D3(BJ)": 2.08}, "dipole_e_Å": 0.74}, {"state": "the path's end", "is": "a minimum", "energy_eV": -1.4, "lengths_Å": {"H167–O198": 1.05, "In181–O174": 2.12, "O161–H167": 1.43, "H175–O161": 1.93, "In181–O198": 3.0, "In181–O202": 2.16, "O174–H175": 0.98}, "stiff_vibrations_per_cm": [1374, 1455, 1557, 2277, 3506], "bonded_neighbours_Å": {"O161": "Sn150 2.03, Sn147 2.04", "H167": "O198 1.05", "O174": "H175 0.98, Sn144 2.07, In181 2.12", "H175": "O174 0.98", "In181": "O174 2.12, O212 2.13, O188 2.14, O184 2.16, O202 2.16, O216 2.18", "O198": "H167 1.05, C197 1.30", "O202": "C200 1.26, In181 2.16"}, "bader_charges_e": {"O161": -1.29, "H167": 0.66, "O174": -1.26, "H175": 0.61, "In181": 2.1, "O198": -1.24, "O202": -1.25}, "gap_eV": {"r²SCAN+rVV10": 1.46, "HSE06-D3(BJ)": 2.13}, "dipole_e_Å": 0.81}, {"state": "the surface after the step", "is": "a minimum", "lengths_Å": {"In181–O174": 2.14, "H175–O161": 1.73, "O174–H175": 1.0}, "stiff_vibrations_per_cm": [3079], "bonded_neighbours_Å": {"O161": "Sn147 2.01, Sn150 2.01", "O174": "H175 1.00, Sn144 2.08, In181 2.14", "H175": "O174 1.00", "In181": "O188 2.13, O174 2.14, O212 2.15, O216 2.15, O171 2.20, O184 2.22"}, "bader_charges_e": {"O161": -1.27, "O174": -1.27, "H175": 0.63, "In181": 2.06}, "gap_eV": {"r²SCAN+rVV10": 1.31, "HSE06-D3(BJ)": 1.99}, "band_edges_from_the_vacuum_eV": {"r²SCAN+rVV10": {"highest_filled": -5.64, "lowest_empty": -4.33}, "HSE06-D3(BJ)": {"highest_filled": -6.11, "lowest_empty": -4.13}}, "dipole_e_Å": 0.61, "other_bonds_since_the_reactants": "O171–In181 formed"}, {"state": "the leaving gas", "is": "a molecule of C₅H₈O₂", "lengths_Å": {"H167–O198": 1.03}, "stiff_vibrations_per_cm": [1336, 1555, 1634, 2610], "bonded_neighbours_Å": {"H167": "O198 1.03", "O198": "H167 1.03, C197 1.31", "O202": "C200 1.25"}, "bader_charges_e": {"H167": 0.64, "O198": -1.2, "O202": -1.2}, "homo_lumo_gap_eV": {"r²SCAN+rVV10": 4.08, "HSE06-D3(BJ)": 4.96}}]}, "structures": {"about": "Positions in Å of the reacting groups and the atoms that hold them, with the vacuum along +z. The slab is periodic in its plane, so two bonded atoms may be printed a cell apart. The minima and saddles are r²SCAN+rVV10's.", "the path's start": "Sn144 5.91 8.29 18.50; Sn147 2.68 10.13 18.45; Sn150 5.29 11.96 18.47; O161 3.98 11.04 19.75; H167 4.06 10.65 20.71; O174 5.87 8.14 20.55; H175 6.28 7.28 20.72; In181 5.78 8.72 22.63; C182 7.36 12.88 23.01; C183 6.80 11.54 23.42; O184 6.24 10.87 22.50; C185 6.94 11.15 24.76; C186 6.46 9.97 25.33; C187 6.65 9.73 26.81; O188 5.83 9.03 24.73; H189 8.25 12.71 22.40; H190 7.63 13.50 23.86; H191 6.64 13.40 22.37; H192 7.44 11.84 25.42; H193 7.23 8.82 26.95; H194 7.15 10.56 27.30; H195 5.67 9.56 27.27; C196 2.07 11.30 22.38; C197 2.84 10.04 22.62; O198 3.91 9.87 21.92; C199 2.38 9.08 23.51; C200 2.95 7.80 23.62; C201 2.23 6.73 24.39; O202 4.03 7.44 23.07; H203 1.56 11.25 21.41; H204 1.32 11.46 23.15; H205 2.75 12.15 22.33; H206 1.47 9.29 24.05; H207 1.33 7.10 24.88; H208 1.96 5.93 23.70; H209 2.91 6.31 25.13; C210 7.58 4.58 23.06; C211 7.61 6.07 22.87; O212 6.48 6.61 22.70; C213 8.84 6.74 22.88; C214 8.99 8.11 22.64; C215 10.36 8.72 22.61; O216 8.02 8.91 22.43; H217 6.97 4.12 22.28; H218 8.57 4.13 23.05; H219 7.09 4.36 24.01; H220 9.74 6.16 23.03; H221 11.15 7.99 22.71; H222 10.43 9.46 23.42; H223 10.50 9.27 21.67", "saddle 1": "Sn144 5.92 8.29 18.50; Sn147 2.68 10.13 18.45; Sn150 5.30 11.96 18.47; O161 3.98 11.04 19.75; H167 4.06 10.70 20.73; O174 5.68 8.30 20.54; H175 5.00 7.62 20.65; In181 5.87 8.77 22.63; C182 7.45 12.92 23.00; C183 6.87 11.59 23.41; O184 6.32 10.92 22.49; C185 6.98 11.20 24.76; C186 6.46 10.04 25.33; C187 6.61 9.82 26.81; O188 5.83 9.11 24.72; H189 8.34 12.73 22.39; H190 7.74 13.53 23.85; H191 6.74 13.45 22.37; H192 7.48 11.89 25.43; H193 7.14 8.89 26.98; H194 7.13 10.64 27.31; H195 5.61 9.70 27.25; C196 2.03 11.34 22.45; C197 2.85 10.10 22.67; O198 3.95 10.00 22.01; C199 2.40 9.09 23.51; C200 2.98 7.81 23.54; C201 2.29 6.70 24.26; O202 4.06 7.49 22.93; H203 1.52 11.28 21.48; H204 1.27 11.45 23.22; H205 2.67 12.22 22.41; H206 1.48 9.24 24.06; H207 1.36 7.01 24.73; H208 2.09 5.88 23.56; H209 2.97 6.30 25.02; C210 7.59 4.62 23.02; C211 7.63 6.11 22.86; O212 6.50 6.68 22.82; C213 8.88 6.76 22.80; C214 9.04 8.12 22.57; C215 10.41 8.73 22.53; O216 8.07 8.95 22.40; H217 6.83 4.21 22.35; H218 8.55 4.14 22.82; H219 7.27 4.38 24.04; H220 9.77 6.16 22.88; H221 11.20 7.98 22.59; H222 10.50 9.43 23.37; H223 10.54 9.31 21.62", "saddle 2": "Sn144 5.92 8.28 18.50; Sn147 2.69 10.15 18.44; Sn150 5.27 11.95 18.48; O161 4.00 11.00 19.75; H167 3.80 10.72 20.99; O174 5.64 8.52 20.54; H175 4.97 9.22 20.58; In181 6.16 8.27 22.59; C182 7.38 12.45 23.24; C183 7.02 11.03 23.59; O184 6.31 10.42 22.74; C185 7.48 10.50 24.81; C186 7.21 9.22 25.30; C187 7.74 8.82 26.65; O188 6.53 8.32 24.71; H189 8.20 12.42 22.51; H190 7.70 13.03 24.10; H191 6.54 12.93 22.74; H192 8.08 11.15 25.43; H193 8.38 7.94 26.53; H194 8.30 9.62 27.13; H195 6.91 8.52 27.28; C196 1.70 11.28 22.41; C197 2.64 10.14 22.62; O198 3.71 10.09 21.91; C199 2.37 9.12 23.53; C200 3.08 7.91 23.63; C201 2.53 6.81 24.49; O202 4.15 7.62 23.01; H203 1.15 11.13 21.48; H204 0.98 11.36 23.22; H205 2.24 12.22 22.29; H206 1.46 9.21 24.11; H207 1.61 7.09 25.00; H208 2.34 5.94 23.85; H209 3.28 6.52 25.22; C210 7.66 4.17 23.03; C211 7.72 5.65 22.78; O212 6.59 6.19 22.54; C213 8.96 6.31 22.83; C214 9.19 7.65 22.53; C215 10.57 8.23 22.66; O216 8.28 8.48 22.17; H217 7.30 3.66 22.13; H218 8.63 3.75 23.29; H219 6.93 3.97 23.82; H220 9.82 5.70 23.08; H221 11.34 7.46 22.69; H222 10.60 8.80 23.59; H223 10.76 8.92 21.84", "the path's end": "Sn144 5.91 8.29 18.50; Sn147 2.70 10.15 18.45; Sn150 5.27 11.95 18.48; O161 4.03 10.96 19.76; H167 3.73 10.74 21.14; O174 5.58 8.65 20.51; H175 5.05 9.46 20.44; In181 6.02 8.42 22.57; C182 7.37 12.57 23.15; C183 6.96 11.17 23.53; O184 6.25 10.56 22.67; C185 7.38 10.64 24.76; C186 7.07 9.38 25.26; C187 7.56 8.99 26.63; O188 6.37 8.48 24.68; H189 8.22 12.50 22.47; H190 7.67 13.16 24.02; H191 6.56 13.06 22.61; H192 7.98 11.29 25.38; H193 8.18 8.10 26.54; H194 8.12 9.79 27.11; H195 6.71 8.72 27.25; C196 1.58 11.30 22.39; C197 2.52 10.18 22.65; O198 3.64 10.15 22.01; C199 2.22 9.14 23.51; C200 2.94 7.93 23.60; C201 2.33 6.78 24.35; O202 4.05 7.68 23.04; H203 1.10 11.17 21.42; H204 0.79 11.36 23.14; H205 2.11 12.26 22.33; H206 1.28 9.20 24.05; H207 1.40 7.05 24.85; H208 2.13 5.98 23.63; H209 3.05 6.40 25.07; C210 7.46 4.27 22.95; C211 7.55 5.76 22.73; O212 6.44 6.33 22.48; C213 8.80 6.39 22.81; C214 9.06 7.73 22.53; C215 10.45 8.28 22.67; O216 8.16 8.58 22.19; H217 7.07 3.79 22.05; H218 8.42 3.82 23.19; H219 6.74 4.08 23.75; H220 9.65 5.76 23.06; H221 11.20 7.50 22.72; H222 10.49 8.88 23.58; H223 10.66 8.95 21.83"}, "notes_on_the_results": {"doubts": ["In saddle 1 the molecule comes within 2.8 Å of its periodic image, so the values are those of a crowded layer.", "At saddle 1 none of the step's own bonds is clearly forming or breaking: each is either well beyond a bond's length or little changed by the unstable mode, in which H175 moves most. So it's either a very loose saddle or that of another motion on the way, such as a group's turning. Values that rest on it are this path's, and a better path may lie lower."]}, "run_times": ["search for the step's paths with the learned potential PET-MAD and D3(BJ) (223 atoms): 14,783 s on 16 vCPUs (AMD EPYC).", "first guesses at the step's saddles with the learned potential PET-MAD and D3(BJ) (223 atoms): 977 s on 16 vCPUs (AMD EPYC).", "searches for saddles and their ends with a learned potential, and not DFT, 3 runs (223 atoms): 47 to 377 s each on one shared H100.", "turning groups about their bonds, with no energies: 4 s on 4 vCPUs (AMD EPYC).", "relaxations with a learned potential, and not DFT, 2 runs (208 to 223 atoms): 56 to 121 s each on one shared H100.", "checks of the proposed structures with the learned potential PET-MAD and D3(BJ), 2 runs (223 atoms): 245 to 5,571 s each on 8 vCPUs (AMD EPYC).", "r²SCAN+rVV10 relaxation in our DFT code, with the learned potential PET-MAD choosing the steps, 11 runs (180 to 223 atoms): 66 to 486 s each on 16 vCPUs (AMD EPYC, Intel Xeon).", "r²SCAN+rVV10 single point in our DFT code, with a search for lower electronic states, 16 runs (180 to 223 atoms): 106 to 256 s each on 16 vCPUs (AMD EPYC, AMD EPYC 9755, Intel Xeon, Intel Xeon 6975P-C).", "r²SCAN+rVV10 relaxation of a molecule in our DFT code, with the learned potential PET-MAD choosing the steps (43 atoms): 58 s on 16 vCPUs (AMD EPYC).", "r²SCAN+rVV10 single point of a molecule in our DFT code, with a search for lower electronic states (43 atoms): 44 s on 16 vCPUs (AMD EPYC).", "r²SCAN+rVV10 search for saddles and their ends in our DFT code, with the learned potential PET-MAD choosing the steps, 3 runs (223 atoms): 1,170 to 8,680 s each on 16 vCPUs (Intel Xeon).", "search for the lowest product with the learned potential PET-MAD and D3(BJ) (223 atoms): 1,898 s on 16 vCPUs (AMD EPYC).", "r²SCAN+rVV10 relaxation of a molecule in our DFT code, with the learned potential PET-MAD choosing the steps, 2 runs (15 atoms): 31 to 237 s each on 8 vCPUs (AMD EPYC, Intel Xeon).", "r²SCAN+rVV10 single point of a molecule in our DFT code, with a search for lower electronic states, 2 runs (15 atoms): 51 to 124 s each on 8 vCPUs (AMD EPYC, Intel Xeon).", "rev-vdW-DF2 single point in our DFT code, with a search for lower electronic states, 3 runs (180 to 223 atoms): 101 to 356 s each on 16 vCPUs (AMD EPYC, Intel Xeon).", "RPBE single point in our DFT code, with a search for lower electronic states, 3 runs (180 to 223 atoms): 58 to 242 s each on 16 vCPUs (AMD EPYC, Intel Xeon).", "HSE06-D3(BJ) single point in our DFT code, with a search for lower electronic states, 2 runs (208 to 223 atoms): 22 to 24 s each on one H100.", "ωB97M-V single point in our DFT code, with a search for lower electronic states, 2 runs (208 to 223 atoms): 47 to 49 s each on one H100.", "rev-vdW-DF2 single point of a molecule in our DFT code, with a search for lower electronic states (43 atoms): 54 s on 16 vCPUs (Intel Xeon).", "RPBE single point of a molecule in our DFT code, with a search for lower electronic states (43 atoms): 48 s on 16 vCPUs (Intel Xeon).", "HSE06-D3(BJ) single point of a molecule in our DFT code, with a search for lower electronic states (43 atoms): 149 s on 16 vCPUs (Intel Xeon).", "rev-vdW-DF2 single point of a molecule in our DFT code, with a search for lower electronic states (15 atoms): 78 s on 8 vCPUs (Intel Xeon).", "RPBE single point of a molecule in our DFT code, with a search for lower electronic states (15 atoms): 36 s on 8 vCPUs (Intel Xeon).", "HSE06-D3(BJ) single point of a molecule in our DFT code, with a search for lower electronic states (15 atoms): 107 s on 8 vCPUs (Intel Xeon).", "HSE06-D3(BJ) single point in our DFT code, with a search for lower electronic states (180 atoms): 17 s on one H200.", "rev-vdW-DF2 single points on 5 structures in our DFT code, with a search for lower electronic states (223 atoms): 1,732 s on 16 vCPUs (Intel Xeon).", "RPBE single points on 5 structures in our DFT code, with a search for lower electronic states (223 atoms): 394 s on 16 vCPUs (AMD EPYC).", "HSE06-D3(BJ) single points on 5 structures in our DFT code, with a search for lower electronic states (223 atoms): 104 s on one H100.", "r²SCAN+rVV10 force constants by finite differences in our DFT code, 8 runs (43 to 223 atoms): 516 to 4,613 s each on 16 vCPUs (AMD EPYC, Intel Xeon, Intel Xeon 6975P-C).", "r²SCAN+rVV10 force constants by finite differences in our DFT code (15 atoms): 418 s on 8 vCPUs (Intel Xeon)."]}